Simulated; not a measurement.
{"formula": "LaLuO3", "space_group": "Pnma", "property": "quasiparticle band gap", "method": {"name": "G₀W₀ from r²SCAN with the DFT code's correction for the incomplete basis and the self-energy's off-diagonal terms, without phonons or spin–orbit coupling, but for the values that name the coupling", "program": "The DFT code, with the basis correction and the off-diagonal terms from", "known_error": "In our tests on 3 compounds of La or Th, G₀W₀ from r²SCAN with the basis correction and the off-diagonal terms missed 3 measured band gaps by 0.4 eV on average (by 7% in the median) and by 0.6 at worst, and was always too wide. Spin–orbit coupling was included in those tests."}, "notes": ["For the gap with spin–orbit coupling, each band edge is moved as the coupling moves it in r²SCAN.", "r²SCAN puts lutetium's filled 4f level too high, so the change that the coupling makes there may be far too large.", "Excitons absorb light below this gap: by some tens of meV in a covalent semiconductor, by up to several tenths of an eV in an oxide, and by 1 to 4 eV where molecular ions or separate groups, such as NO₂⁻ or VO₄³⁻, hold them.", "Coordinates of k are in the reciprocal axes of the conventional cell."], "caution": "Some of these results are doubtful; see the notes after them.", "structure": {"cell": {"a": 6.009, "b": 8.373, "c": 5.818}, "sites": [["La", "4c", 0.0491, 0.25, 0.4856], ["Lu", "4a", 0, 0, 0], ["O", "4c", 0.4498, 0.25, 0.62], ["O", "8d", 0.1963, 0.5637, 0.6947]], "relaxed_in": "r²SCAN", "starting_structure": "a calculated one from the Materials Project"}, "values": {"band_gap_eV": 6.9, "gap_type": "indirect, but nearly direct", "valence_top_at": "zone-boundary point k = (0.5, 0, 0)", "conduction_bottom_at": "Γ", "least_direct_gap_eV": 6.92, "least_direct_gap_at": "Γ", "numerical_error_eV": 0.27, "quasiparticle_weight_at_valence_top": null, "quasiparticle_weight_at_conduction_bottom": null, "gap_between_the_same_states_in_r²SCAN_eV": null, "gap_between_the_same_states_with_bare_exchange_eV": null, "band_gap_with_spin_orbit_eV": 6.68, "least_direct_gap_with_spin_orbit_eV": 6.7}, "measured": ["Measured: optical gap 5.6 eV (perovskite).", "Measured: optical gap 5.6 eV (at an unstated temperature, on a single crystal)."], "ground_state": {"method": "r²SCAN", "program": "dft", "energy_above_hull_meV_per_atom": 0, "band_gap_eV": 4.65, "magnetic_order": "none"}, "notes_on_the_results": {"notes": ["Other k-points, in another valley or along a flat band, lie so near an edge in energy that whether the gap is direct is too close to tell. Taken at face value, the valence band is 0.02 eV lower at Γ than at the zone-boundary point k = (0.5, 0, 0), and the conduction band is 0.10 eV higher at the zone-boundary point k = (0, 0.5, 0.5) than at Γ.", "In r²SCAN the valence-band top is at Γ, where G₀W₀'s band is too near its own top to tell which is higher.", "On 24 k-points, with the screening and the empty bands cut off at 100 eV, G₀W₀'s gap is an unconverged 8.36 eV between the two states that form the edges with the basis correction, but before the bands mix. Extrapolating the mesh, from 8 and 24 points, changes that by 0.00 eV. The DFT code's own correction for the incomplete basis, taken from two further runs on that finer mesh, one without it and one with it and with the program's own choice of bands and screening cutoff, changes it by −0.25 eV. The self-energy's off-diagonal terms, which let the bands mix, are from one more run on that mesh, with more bands, and change the gap by −1.22 eV. An edge lies between the mesh's points, where the correction is interpolated. The numerical error is about ±0.27 eV, mostly from the basis. The basis's share of that error isn't measured for this crystal, but is taken as 40% of the correction, and at least 0.25 eV. That of the mixing is taken as 1% of the gap.", "r²SCAN can mix the empty f levels of La with the d levels, which the off-diagonal terms can undo.", "The off-diagonal terms bring other states to both band edges, so their weights Z and the gaps between the same states aren't given.", "The compact f levels of La and Lu converge very slowly with the basis in GW, so where they form a band edge, the gap rests on the DFT code's correction for that basis, and may be off by a few tenths of an eV. Its accuracy isn't established for Lu, where the error may be larger.", "Lu's filled 4f level can mix into an oxide's valence top, and the off-diagonal terms can then raise that top.", "The quasiparticle equation is linearised, but for the off-diagonal terms' effect, which is the difference between its roots with and without them. The weights Z are from the runs without the basis correction.", "The DFT code gives the quasiparticle levels and their correction for the basis, and our own scripts extrapolate them in k-points and interpolate them onto a denser mesh of k-points."]}, "run_times": {"this_property": ["G₀W₀@r²SCAN quasiparticle energies with their ground state (20 atoms, 8 k-points, 773 bands, 100 eV screening cutoff): 89 s on 4 vCPUs (AMD EPYC).", "G₀W₀@r²SCAN quasiparticle energies with their ground state (20 atoms, 24 k-points, 773 bands, 100 eV screening cutoff): 75 s on 16 vCPUs (AMD EPYC).", "r²SCAN single point with band energies (20 atoms, 36 k-points, bands at 7 k-points): 16 s on 4 vCPUs (AMD EPYC).", "G₀W₀@r²SCAN quasiparticle energies without the basis correction, with their ground state (20 atoms, 24 k-points, 773 bands, 100 eV screening cutoff): 8.0 min on 4 vCPUs (Intel Xeon).", "G₀W₀@r²SCAN quasiparticle energies with the basis correction, with their ground state (20 atoms, 24 k-points, 590 bands, 100 eV screening cutoff): 8.4 min on 4 vCPUs (Intel Xeon).", "G₀W₀@r²SCAN quasiparticle energies with the basis correction and off-diagonal terms, with their ground state (20 atoms, 24 k-points, 694 bands, 100 eV screening cutoff): 21 min on 4 vCPUs (Intel Xeon).", "r²SCAN+SOC single point with band energies (20 atoms, 36 k-points, with a search for the band edges over many further k-points): 32 s on 16 vCPUs (AMD EPYC).", "Together these used 3.1 vCPU-hours."]}}